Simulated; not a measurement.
{"material": "amorphous Si₇₄H₂₆ at 1.986 g/cm³", "nominal_atomic_percent": {"H": 26.0, "Si": 74.0}, "how_its_cells_were_made": "Learned potentials (NEPs) cooled 6 melts of about 123 atoms (starting temperature 2000 to 2300 K) at 4.5 to 280 K/ps, at the stated density. Of several coolings of each, the amorphous one of lowest energy was annealed by the learned potential PET-MAD. The amorphous ones were 6 from NEP89. VASP, in r²SCAN+rVV10 without spin, then relaxed each glass's atoms at 0 K. Springs hindered gas molecules from forming while it was hot. The density is an input. So fast a quench leaves far more dangling bonds than a real film has, and the composition may really crystallise or unmix.", "cell": "Number 2 of 6. One cell's values scatter about the glass's.", "atoms_in_the_cell": {"H": 32, "Si": 91}, "structure": {"method": "A learned potential's quench, last relaxed in r²SCAN+rVV10 by our DFT code.", "cubic_cell_side_angstrom": 12.934, "positions_angstrom": {"H": [[8.35, 3.96, 1.25], [9.43, 6.0, 10.27], [5.21, 6.05, 1.52], [8.01, 6.04, 12.22], [5.43, 0.15, 12.24], [8.17, 8.0, 10.83], [10.73, 11.6, 8.12], [7.36, 2.17, 1.55], [9.32, 5.77, 2.61], [2.31, 5.2, 0.32], [6.38, 8.37, 7.88], [5.25, 6.58, 9.59], [8.67, 2.55, 9.49], [9.64, 3.94, 12.15], [3.19, 8.24, 11.32], [5.9, 4.02, 12.55], [12.55, 3.89, 11.5], [7.09, 8.1, 0.53], [7.19, 11.87, 0.69], [10.35, 8.39, 9.68], [6.44, 9.47, 10.73], [6.53, 11.72, 11.57], [4.27, 6.6, 12.68], [7.09, 6.57, 9.06], [9.54, 0.45, 8.68], [4.6, 10.96, 12.71], [10.86, 11.06, 10.2], [6.23, 1.97, 10.19], [9.61, 11.11, 12.46], [9.63, 1.33, 10.84], [12.13, 5.64, 10.2], [3.77, 8.76, 0.12]], "Si": [[1.74, 1.76, 10.8], [4.33, 10.8, 7.34], [2.53, 0.45, 3.5], [4.87, 1.02, 0.37], [3.89, 6.75, 9.0], [0.45, 6.06, 9.5], [0.3, 10.83, 6.67], [7.62, 9.63, 5.19], [2.47, 12.79, 9.53], [11.56, 2.94, 8.47], [0.94, 10.39, 2.89], [9.59, 6.63, 7.06], [6.36, 9.68, 7.17], [2.97, 8.73, 9.87], [3.91, 10.89, 9.67], [5.3, 2.64, 9.23], [7.42, 12.16, 2.14], [10.5, 1.36, 0.79], [12.57, 2.14, 1.54], [11.76, 1.47, 5.17], [4.65, 3.2, 12.49], [0.36, 12.45, 8.44], [1.49, 2.0, 0.19], [6.3, 1.33, 2.18], [0.06, 1.53, 7.2], [7.77, 8.35, 1.84], [2.76, 7.94, 5.63], [1.33, 3.95, 4.22], [2.4, 2.21, 6.83], [11.1, 4.76, 7.05], [10.87, 8.73, 3.82], [10.7, 3.63, 5.04], [12.55, 7.17, 3.93], [12.1, 10.72, 4.46], [2.84, 6.53, 12.27], [0.99, 7.48, 0.32], [5.16, 2.79, 3.7], [10.36, 8.54, 8.19], [1.63, 11.28, 0.81], [1.28, 8.06, 2.55], [9.59, 10.72, 7.77], [0.32, 5.51, 7.26], [8.07, 2.23, 6.56], [3.49, 3.33, 10.49], [2.5, 10.21, 6.13], [0.66, 8.39, 9.7], [3.69, 10.15, 0.63], [5.0, 12.84, 6.46], [9.08, 7.74, 5.01], [4.71, 5.94, 2.93], [10.96, 1.05, 11.43], [9.74, 12.58, 2.17], [6.59, 3.7, 7.61], [8.86, 11.54, 5.69], [5.91, 5.46, 6.25], [0.57, 1.74, 3.67], [10.08, 8.84, 1.56], [12.17, 4.91, 3.68], [12.63, 8.79, 11.81], [7.47, 11.35, 8.48], [8.94, 6.86, 11.39], [7.27, 0.03, 6.75], [6.18, 10.9, 10.39], [12.65, 11.03, 12.42], [0.53, 7.42, 6.04], [3.87, 1.41, 5.11], [11.71, 4.31, 1.51], [7.55, 5.82, 7.87], [9.48, 1.91, 8.4], [10.56, 10.96, 0.69], [10.81, 7.5, 12.66], [9.66, 3.56, 0.67], [3.95, 1.09, 8.18], [12.48, 2.66, 10.6], [2.13, 4.44, 6.4], [3.77, 6.16, 6.74], [4.41, 9.96, 2.86], [11.93, 12.08, 10.44], [12.6, 8.87, 7.64], [10.58, 12.5, 4.37], [3.29, 4.1, 2.98], [6.58, 4.83, 4.1], [2.77, 0.38, 1.18], [8.17, 6.47, 3.26], [8.52, 2.99, 4.34], [2.8, 11.15, 4.05], [2.84, 3.8, 0.79], [12.38, 5.81, 12.87], [3.48, 7.87, 3.41], [6.73, 10.08, 3.07], [2.51, 5.4, 10.29]]}}, "density": {"method": "It's an input.", "g_per_cm3": 1.99}, "pressure": {"method": "The static pressure at that density, in r²SCAN+rVV10 by our DFT code.", "known_error": "It was within 1.5 GPa of VASP's in 19 films. It depends on the quench, and isn't a prediction of a deposited film's stress.", "gpa": 1.3}, "thermal_conductivity": {"method": "Calculated by the harmonic theory of Allen and Feldman, in r²SCAN+rVV10 without spin, by our plane-wave PAW DFT code. That relaxed the cell's atoms again at its volume, to 0.003 eV/Å, and found its force constants by perturbation theory, at 500 eV and the k-point (¼, ¼, ¼). They were interpolated to 4×4×4 wavevectors. The long-ranged forces of the Born charges are left out in this cell, where the filled and empty levels at that k-point, which may be a defect's, lie within 0.5 eV, and the levels there are smeared by 0.05 eV. A mode's diffusivity sums its couplings to the others by the heat flux, and we gave that sum's delta function a Gaussian's standard deviation of 1.1 meV, which is four spacings of the lower half of the modes. The modes have Bose–Einstein statistics, and the structure is frozen at every temperature. Anharmonicity, the long free paths of sound waves, any electrons' heat and a film's interfaces are left out.", "known_error": "It failed its check, and can read far too low. For 17 films of silicon nitride, silicon and carbon at room temperature, it gave a median 0.7 of the measured value, and 0.4 to 1.0 for eight in ten. It told them apart no better than one constant does. Hydrogenated silicon came out at a third of the measured value, and a bulk diamond-like carbon at under a tenth. Three carbon films read 0.8 to 1.5 at room temperature, and 0.4 to 0.9 at 100 K.", "cautions": ["Some of these results are doubtful; see the notes after them."], "at_300_k_w_per_m_k": 0.541, "along_x_y_and_z_at_300_k_w_per_m_k": [0.503, 0.614, 0.505], "by_temperature_w_per_m_k": {"100 K": 0.336, "150 K": 0.43, "200 K": 0.485, "250 K": 0.519, "300 K": 0.541, "400 K": 0.565, "500 K": 0.578, "600 K": 0.585}, "notes_on_the_results": {"cautions": ["In this cell, halving or doubling the Gaussian changes the value at 100 K by 11%."]}}, "run_times": ["r²SCAN+rVV10 relaxation, perturbation theory and Allen–Feldman sums in our DFT code (123 atoms): 1,910 s on 16 vCPUs (AMD EPYC)."]}